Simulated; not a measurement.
{"formula": "La6SbAs2S3", "space_group": "C2/m", "property": "relaxed structure and formation energy", "method": {"name": "r²SCAN+rVV10", "program": "dft"}, "notes": ["A learned potential took the relaxation's first steps, and DFT finished it. No distortion of lower symmetry was looked for, except any that an order of spins or orbitals brings, so the crystal may be unstable against one.", "The values with spin–orbit coupling rest on a further run, with no atom moved. All the others leave it out.", "The hull is built from a list of measured and predicted phases of these elements, in the same method. Most of those were relaxed by a learned potential and then loosely by DFT, which in a few left the potential's cell as it was.", "The states at the Fermi level are averaged over about 0.1 eV.", "A label such as La1 counts that element's sites, in the structure's order.", "Our list of phases has no other structure of this formula, so none was compared."], "values": {"formation_energy_eV_per_atom": -2.091, "energy_above_hull_meV_per_atom": 25, "cohesive_energy_eV_per_atom": 5.72, "band_gap_eV": 0.0, "states_at_fermi_level_per_eV_per_atom": 0.39, "unenhanced_sommerfeld_coefficient_mJ_per_K2_per_mol_of_atoms": 0.91, "density_g_per_cm3": 5.9, "volume_Å3_per_atom": 28.19, "magnetic_order": "none", "formation_energy_with_spin_orbit_eV_per_atom": -2.093, "band_gap_with_spin_orbit_eV": 0.0, "states_at_fermi_level_with_spin_orbit_per_eV_per_atom": 0.38, "dimensions_of_bonding": 3, "is_polar": false, "nearest_neighbours_Å": {"La–S": 2.95, "La–As": 3.03, "La–Sb": 3.14}, "neighbours": {"La1": "3 As (1 at 3.03 and 2 at 3.04 Å) and 3 S at 3.04 Å [LaAs₃S₃ octahedron]", "La2": "3 S (1 at 2.96 and 2 at 3.05 Å), 2 As at 3.05 Å and 1 Sb at 3.14 Å", "La3": "3 S (2 at 2.95 and 1 at 3.03 Å), 1 As at 3.06 Å, 2 Sb at 3.14 Å and 1 La at 4.03 Å [LaS₃As, with angles of 91, 92, 94 and 175°]", "Sb": "6 La at 3.14 Å [octahedron, angles 87 to 93°]", "As": "6 La at 3.03 to 3.06 Å", "S1": "6 La (4 at 2.95 and 2 at 3.04 Å)", "S2": "6 La at 2.96 to 3.05 Å"}, "lowest_mixture_of_other_formulas": [{"formula": "La3AsS2", "space_group": "Immm", "share_of_atoms": 0.667, "formation_energy_eV_per_atom": -2.275, "structure_is_from": "Alexandria"}, {"formula": "LaSb", "space_group": "Fm-3m", "share_of_atoms": 0.167, "formation_energy_eV_per_atom": -1.52, "structure_is_from": "the Materials Project"}, {"formula": "La3As2S", "space_group": "Immm", "share_of_atoms": 0.167, "formation_energy_eV_per_atom": -2.078, "structure_is_from": "Alexandria"}], "energy_above_that_mixture_meV_per_atom": 25}, "structure": {"cell": {"a": 18.707, "b": 4.314, "c": 8.59, "beta": 102.56}, "sites": [["La", "4i", 0.1667, 0, 0.5839], ["La", "4i", 0.172, 0, 0.0861], ["La", "4i", 0.5001, 0, 0.2652], ["Sb", "2a", 0, 0, 0], ["As", "4i", 0.3326, 0, 0.6659], ["S", "2c", 0, 0, 0.5], ["S", "4i", 0.3344, 0, 0.1678]], "relaxed_in": "r²SCAN+rVV10", "before_relaxation": {"source": "a calculated one from the Alexandria database", "space_group": "C2/m", "cell": {"a": 18.781, "b": 4.327, "c": 8.609, "beta": 102.76}, "sites": [["La", "4i", 0.1666, 0, 0.5838], ["La", "4i", 0.1724, 0, 0.0861], ["La", "4i", 0.4998, 0, 0.2657], ["Sb", "2a", 0, 0, 0], ["As", "4i", 0.3326, 0, 0.6661], ["S", "2c", 0, 0, 0.5], ["S", "4i", 0.3343, 0, 0.1678]]}}, "notes_on_the_results": {"notes": ["Through its 3 As and 3 S, La1 shares edges with 12 La, and corners with 6 La (La–As/S–La 177 to 180°). Through its 2 As and 3 S, La2 shares edges with 8 La, and corners with 9 La (La–As/S–La 93 to 179°). Through its 1 As and 3 S, La3 shares edges with 5 La, and corners with 10 La (La–S/As–La 93 to 180°). That count leaves out Sb.", "The formation energy is relative to double hcp La, rhombohedral Sb, grey As and orthorhombic S₈.", "No lower state came from starting with parallel spins."], "on_the_method": {"known_error": "On compounds with a large volume per atom in our tests, it missed measured formation enthalpies by 0.06 eV per atom and volumes by 1.7% on average. Its competing phases and elements may have used any of our builds. Put on one zero, their energies agreed within 0.13 meV per atom in nine of ten, but about one magnetic run in fifty ended in another state."}}, "run_times": {"relaxation_and_ground_state": ["The learned potential PET-MAD, first guess at the structure, which DFT may not use (12 atoms): 16 s on 4 vCPUs (AMD EPYC).", "r²SCAN+rVV10 single point (12 atoms, 36 k-points, spin-polarised): 28 s on 4 vCPUs (AMD EPYC).", "r²SCAN+rVV10 single point, 4 runs (12 atoms): from 7 s (96 k-points, light settings) to 19 s (288 k-points) on 16 vCPUs (AMD EPYC), summing to 50 s.", "r²SCAN+rVV10 relaxation (12 atoms, 135 k-points, 4 steps): 16 s on 16 vCPUs (AMD EPYC).", "r²SCAN+rVV10 single point with band energies (12 atoms, 162 k-points, bands at 204 k-points): 26 s on 16 vCPUs (AMD EPYC).", "r²SCAN+rVV10 single point with density of states (12 atoms, 64 k-points, 512-point k-mesh for the density of states): 15 s on 16 vCPUs (AMD EPYC).", "r²SCAN+rVV10+SOC single point with density of states (12 atoms, 64 k-points, 512-point k-mesh for the density of states): 61 s on 16 vCPUs (AMD EPYC).", "Together these used 48 vCPU-minutes."]}}